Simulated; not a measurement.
{"formula": "Ni3B7O13I", "space_group": "F-43c", "property": "Raman spectrum", "method": {"name": "harmonic modes at Γ, from force constants by displacements in r²SCAN+U, and Born charges and Raman tensors by perturbation theory in PBEsol, with Placzek's formula for a powder's areas at 532 nm and 300 K, off resonance", "program": "The DFT code, with our own scripts for the modes, their symmetries and their areas", "known_error": "In our tests on 11 magnets with a gap, ten of them with a U, half of 62 measured Raman lines were met within 1.2%, and nine in ten within 3.8%."}, "notes": ["Strongest means of largest area. Widths aren't calculated, and a narrow line may stand taller.", "At third order the DFT code takes a magnet only in a GGA without a U, whose gap is usually far too narrow, and the response may then be several times too large. So the lines' areas, the permittivity and any longitudinal frequency are unsettled, and nothing that rests on them counts as a value.", "Only a few kinds of bond are examined in naming a mode's motion, so it may also stretch others.", "The magnetic order has less symmetry than the atoms, and the modes are averaged over its domains, so any splitting that it causes is left out.", "Polar modes are given at their transverse frequencies, with only the Raman area that is scattered within about 15 cm⁻¹ of those. Their longitudinal and oblique waves scatter at other frequencies, and are left out of the lines, the total and the shares.", "Scattering by magnons is left out.", "The values leave out spin–orbit coupling.", "The remaining notes are on the crystal's structure and ground state.", "In our tests on oxides of divalent Mn or Ni, the gap in r²SCAN with a U was mostly too narrow, by up to 1.8 eV.", "With spin–orbit coupling a gap in r²SCAN+U is usually too narrow, so it needn't be nearer the real one than the gap without.", "r²SCAN+U can choose the wrong magnetic order, or give one to a crystal that really has none."], "caution": "Some of these results are doubtful; see the notes after them.", "structure": {"cell": {"a": 12.051}, "sites": [["Ni", "24c", 0, 0.25, 0.25], ["B", "24d", 0.25, 0, 0], ["B", "32e", 0.0801, 0.0801, 0.0801], ["O", "8a", 0, 0, 0], ["O", "96h", 0.0183, 0.0977, 0.1799], ["I", "8b", 0.25, 0.25, 0.25]], "relaxed_in": "r²SCAN+U (U = 2.4 eV on Ni)", "starting_structure": "a calculated one from the Materials Project"}, "values": {"lines_allowed_by_symmetry": 33, "strongest_line_cm-1": null, "strongest_line_percent_of_area": null, "strongest_line_efficiency_1e-9_per_cm_per_sr": null, "total_efficiency_1e-9_per_cm_per_sr": null, "lines": [{"frequency_cm-1": 36, "symmetry": "T2", "area_percent_of_strongest": null, "kinetic_energy_and_motion": "Ni 64%, I 35%"}, {"frequency_cm-1": 95, "symmetry": "E", "area_percent_of_strongest": null, "kinetic_energy_and_motion": "Ni 97%"}, {"frequency_cm-1": 113, "symmetry": "T2", "area_percent_of_strongest": null, "kinetic_energy_and_motion": "I 43%, Ni 38%"}, {"frequency_cm-1": 200, "symmetry": "T2", "area_percent_of_strongest": null, "kinetic_energy_and_motion": "O 64%, Ni 19%, B 17%"}, {"frequency_cm-1": 224, "symmetry": "T2", "area_percent_of_strongest": null, "kinetic_energy_and_motion": "Ni 75%, O 21%"}, {"frequency_cm-1": 250, "symmetry": "E", "area_percent_of_strongest": null, "kinetic_energy_and_motion": "O 81%, B 16%"}, {"frequency_cm-1": 252, "symmetry": "T2", "area_percent_of_strongest": null, "kinetic_energy_and_motion": "Ni 51%, O 36%"}, {"frequency_cm-1": 315, "symmetry": "T2", "area_percent_of_strongest": null, "kinetic_energy_and_motion": "O 60%, B 30%"}, {"frequency_cm-1": 380, "symmetry": "A1", "area_percent_of_strongest": null, "kinetic_energy_and_motion": "O 93%"}, {"frequency_cm-1": 383, "symmetry": "T2", "area_percent_of_strongest": null, "kinetic_energy_and_motion": "O 77%, B 21%"}, {"frequency_cm-1": 422, "symmetry": "E", "area_percent_of_strongest": null, "kinetic_energy_and_motion": "O 90%"}, {"frequency_cm-1": 448, "symmetry": "T2", "area_percent_of_strongest": null, "kinetic_energy_and_motion": "O 84%"}, {"frequency_cm-1": 465, "symmetry": "E", "area_percent_of_strongest": null, "kinetic_energy_and_motion": "O 85%, B 15%"}, {"frequency_cm-1": 504, "symmetry": "T2", "area_percent_of_strongest": null, "kinetic_energy_and_motion": "O 65%, B 34%"}, {"frequency_cm-1": 579, "symmetry": "T2", "area_percent_of_strongest": null, "kinetic_energy_and_motion": "O 85%"}, {"frequency_cm-1": 619, "symmetry": "T2", "area_percent_of_strongest": null, "kinetic_energy_and_motion": "O 72%, B 27%"}, {"frequency_cm-1": 625, "symmetry": "E", "area_percent_of_strongest": null, "kinetic_energy_and_motion": "O 78%, B 22%"}, {"frequency_cm-1": 649, "symmetry": "A1", "area_percent_of_strongest": null, "kinetic_energy_and_motion": "O 70%, B 30%"}, {"frequency_cm-1": 683, "symmetry": "T2", "area_percent_of_strongest": null, "kinetic_energy_and_motion": "O 73%, B 27%"}, {"frequency_cm-1": 757, "symmetry": "E", "area_percent_of_strongest": null, "kinetic_energy_and_motion": "O 94%"}, {"frequency_cm-1": 808, "symmetry": "T2", "area_percent_of_strongest": null, "kinetic_energy_and_motion": "O 86%"}, {"frequency_cm-1": 875, "symmetry": "E", "area_percent_of_strongest": null, "kinetic_energy_and_motion": "O 90%"}, {"frequency_cm-1": 886, "symmetry": "T2", "area_percent_of_strongest": null, "kinetic_energy_and_motion": "O 75%, B 25%"}, {"frequency_cm-1": 896, "symmetry": "A1", "area_percent_of_strongest": null, "kinetic_energy_and_motion": "O 75%, B 25%"}, {"frequency_cm-1": 964, "symmetry": "T2", "area_percent_of_strongest": null, "kinetic_energy_and_motion": "B 62%, O 38%; stretches B–O"}, {"frequency_cm-1": 973, "symmetry": "T2", "area_percent_of_strongest": null, "kinetic_energy_and_motion": "B 66%, O 34%; stretches B–O"}, {"frequency_cm-1": 988, "symmetry": "E", "area_percent_of_strongest": null, "kinetic_energy_and_motion": "B 62%, O 38%; stretches B–O"}, {"frequency_cm-1": 1055, "symmetry": "T2", "area_percent_of_strongest": null, "kinetic_energy_and_motion": "B 63%, O 37%; stretches B–O"}, {"frequency_cm-1": 1061, "symmetry": "A1", "area_percent_of_strongest": null, "kinetic_energy_and_motion": "O 62%, B 38%; stretches B–O"}, {"frequency_cm-1": 1096, "symmetry": "T2", "area_percent_of_strongest": null, "kinetic_energy_and_motion": "B 77%, O 23%; stretches B–O"}, {"frequency_cm-1": 1156, "symmetry": "E", "area_percent_of_strongest": null, "kinetic_energy_and_motion": "B 92%; stretches B–O"}, {"frequency_cm-1": 1180, "symmetry": "T2", "area_percent_of_strongest": null, "kinetic_energy_and_motion": "B 80%, O 20%; stretches B–O"}, {"frequency_cm-1": 1227, "symmetry": "E", "area_percent_of_strongest": null, "kinetic_energy_and_motion": "B 66%, O 34%; stretches B–O"}], "optical_modes_by_where_symmetry_allows_them": {"Raman": "4A1 + 10E", "Raman and infrared": "19T2", "neither Raman nor infrared": "6A2 + 18T1"}, "mean_electronic_permittivity_in_PBEsol": null}, "ground_state": {"method": "r²SCAN+U", "program": "dft", "energy_above_hull_meV_per_atom": 0, "magnetic_order": "antiferromagnetic"}, "notes_on_the_results": {"notes": ["Those differ slightly, which adds to the error of any difference between the runs, and can by itself fail a check.", "Its lines under 50 cm⁻¹ aren't counted among the strongest, in the shares or in the efficiencies. They lie close to the laser's own line, and their areas go nearly as the inverse square of an unsure frequency. As calculated, and in percent of the strongest line above 50 cm⁻¹, the area is 24 at 36 cm⁻¹.", "By the unsettled areas, the line of largest area above 50 cm⁻¹, at 1156 cm⁻¹ and of symmetry E, has an efficiency of 1905 × 10⁻⁹ per cm and steradian, and 37% of the area of all the transverse lines above 50 cm⁻¹. Together, they have 5135 × 10⁻⁹ per cm and steradian.", "The line at 649 cm⁻¹ is 68% as strong as the strongest, so the calculation's error could make them change places.", "For the three strongest lines above 50 cm⁻¹ by the unsettled areas, the sites with at least 15% of the kinetic energy are: B2 (69%) and B1 (23%) in the E line at 1156 cm⁻¹; O2 (70%) and B2 (30%) in the A1 line at 649 cm⁻¹; B2 (66%) and O2 (34%) in the E line at 1227 cm⁻¹. An element's sites are numbered in the structure's order.", "With a least direct gap of only 0.59 eV in PBEsol, the Raman strengths are rough, and in our test a gap of 1.2 eV gave ZnO the wrong strongest line. They grow fast as a gap narrows, so any error in the gap shows in them, and a laser of 2.33 eV that is near the real gap, or above it, gives other strengths, by resonance.", "A separate calculation of its harmonic spectrum, by frozen waves, found no imaginary mode at its own wavevectors.", "The remaining notes are on the crystal's structure and ground state.", "The ground state's band edges weren't searched for again with spin–orbit coupling, so its gap with that may be too wide."]}, "run_times": {"this_property": ["r²SCAN+U finite-difference Γ-point phonons with their ground state (48 atoms, 3×3×3 k-mesh, spin-polarised): 40 min on 16 vCPUs (AMD EPYC).", "PBEsol single point (48 atoms, 3×3×3 k-mesh, spin-polarised): 14 s on 16 vCPUs (Intel Xeon).", "PBEsol DFPT Raman tensors and χ⁽²⁾ with their ground state (48 atoms, 3×3×3 k-mesh, 6×6×6 k-mesh for the field's response in a reduced basis, spin-polarised): 2.2 h on 32 vCPUs (Intel Xeon).", "PBEsol single point, 3 runs (48 atoms, spin-polarised): from 11 s (3×3×3 k-mesh) to 98 s (5×5×5 k-mesh) on 16 vCPUs, summing to 2.4 min.", "PBEsol DFPT permittivity and Born charges with their ground state (48 atoms, 3×3×3 k-mesh, 4×4×4 k-mesh for the field's response in a reduced basis, spin-polarised): 4.3 min on 16 vCPUs (AMD EPYC).", "PBEsol single point with band energies, 3 runs (48 atoms, 5×5×5 k-mesh, spin-polarised): from 51 s (bands at 15 k-points) to 4.7 min (bands at 82 k-points) on 16 vCPUs, summing to 9.9 min.", "Together these used 87 vCPU-hours."]}}